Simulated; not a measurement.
{"step": "cyclo[CCHCHCHCH]* → cyclo[CCCHCHCH]* + H*", "face": "Ru(10-11)", "about": "Part of a network of reactions for the thermal atomic layer deposition of Ru on itself. The slab was cut from the crystal at rev-vdW-DF2's lattice (a = 2.711, c = 4.276 Å), and is 6.5 Å thick, with its lowest 50% of atoms held. In rev-vdW-DF2 its surface energy is 10% above that of the lowest face that was tried, (0001). In rev-vdW-DF2's tests of this slab with Cl, CO and an adatom, a finer k-mesh than the energies' moved an energy of adsorption by up to 0.02 eV (1.0%), a wider cell (where the site was the same) by 0.008 eV (0.4%), and more held layers by 0.09 eV (4.8%), where the percentages are of those energies' mean size.", "method": "Plane-wave PAW DFT in our DFT code. rev-vdW-DF2 made the structures and vibrations, from starts that learned potentials proposed, and r²SCAN+rVV10, optB88-vdW and RPBE are single points on those structures. optB88-vdW is close kin to rev-vdW-DF2, so their agreement shows little, and RPBE has no dispersion, so it binds large fragments too weakly. A star marks what is adsorbed. Each fragment is alone in its cell on a clean face, where a film that grows is crowded and rough. Energies are electronic, with no zero-point energy unless they say so. The slab is Ru56, with its lowest 28 atoms held, in a cell of 0.93 nm² by 22.5 Å, with a dipole correction. Its k-mesh is 2×2 shifted for structures and 3×3 for energies, which are extrapolated from a Gaussian smearing of 0.2 eV. Each energy had a search for lower electronic states. rev-vdW-DF2's also tested for a magnet, and the other methods have spin only where it found one. Wavenumbers are with the slab held still, so by the reduced mass the stretch of a bond to one of its atoms is too low, by up to about half where that atom is much the lighter. Reactants and products are each at their lowest found, and apart, from runs that aren't among those timed here. Atoms count as bonded within 1.22 times the sum of their covalent radii plus 0.1 Å, and hollows of different stacking aren't told apart.", "search": "The learned potential PET-MAD began 18 scans and 40 guesses with the bonds half made, and refined the lowest, which it also tried at 24 other places. Another learned potential climbed from 32 copies of the lowest tops. DFT tried 2 of the lowest paths, and a lower one may exist. Moves between sites and conformers are taken to be faster than the step. One calculator jumped between all these structures, which is the likely cause of any warning on its trajectory's energy.", "known_errors": ["Against 15 barriers of small molecules on Ru, Rh, Ir and NiAl, derived from measurements (three are those of functionals that match molecular beams, one of them RPBE), the mean absolute error was 0.41 eV (46% of the mean size) in rev-vdW-DF2, 0.50 (55%) in r²SCAN+rVV10, 0.35 (39%) in optB88-vdW and 0.16 (18%) in RPBE. On average rev-vdW-DF2 put the 7 from the gas 0.56 eV (77%) too low, the 5 splittings on the surface 0.29 eV (31%) too low and the 3 recombinations 0.28 eV (22%) too high. In rev-vdW-DF2, 29 differences between them of over 0.2 eV (0.87 on average) were 58% off, and 86% had the right sign. So rev-vdW-DF2 missed our pass mark (0.2 eV and 25%, with differences under 50% off and 85% right in sign). RPBE met it. Trends between faces are barely tested. No measured case had a halogen, a precursor or a large ligand, or was on Mo or a silicide.", "A random 162 steps were searched again on PET-MAD alone, about three times as hard and from another seed. In rev-vdW-DF2 its top was over 0.1 eV lower (about 14% of a typical barrier) in 24, and that much higher in 11. Only 10 of the lower ones were converged saddles that lead to the products, and those were at most 0.5 eV lower.", "As a test of the program alone, VASP made r²SCAN+rVV10 single points on the same structures for 1099 steps of smaller fragments without spin. Its barriers differed from our DFT code's by a mean 0.004 eV (0.6% of their mean size), and by at most 0.03."], "outcome": "The top is a saddle that was converged on DFT's forces, with a negative curvature along its mode. DFT relaxations from its two sides gave the structures before and after it. Those could stop at 0.05 eV/Å, so either may be a shelf and no true minimum.", "top_above_the_reactants_eV": {"rev-vdW-DF2": 0.59, "r²SCAN+rVV10": 0.61, "optB88-vdW": 0.62, "RPBE": 0.61, "range": "0.03 eV, 5% of their mean size (0.03 eV without RPBE)"}, "reaction_energy_eV": {"rev-vdW-DF2": -0.11, "r²SCAN+rVV10": -0.15, "optB88-vdW": -0.07, "RPBE": -0.08, "range": "0.08 eV, 78% of their mean size (0.08 eV without RPBE)", "signs": "agree"}, "rates": {"about": "By transition-state theory, at kT/h over the highest in free energy of the top and the two sides, with no tunnelling, diffusion or count of equivalent paths. Where two fragments meet, a constant is per site, and is to be multiplied by both coverages. The adsorbate's atoms vibrate harmonically on a rigid slab, with imaginary modes and those under 50 cm⁻¹ raised to that, which understates the entropy of what is loosely bound.", "°C": [200, 300, 400], "forward": {"rev-vdW-DF2_zero_point_change_to_the_top_eV": -0.14, "rev-vdW-DF2_prefactor_over_the_top_at_300_°C_per_s": "1.2e+13", "log10_rate_constant_per_s": {"rev-vdW-DF2": [8.2, 9.1, 9.8], "r²SCAN+rVV10": [7.9, 8.9, 9.6], "optB88-vdW": [7.9, 8.9, 9.5], "RPBE": [8.0, 8.9, 9.6], "range": [0.3, 0.2, 0.3], "range_without_RPBE": [0.3, 0.2, 0.3]}}, "backward": {"rev-vdW-DF2_zero_point_change_to_the_top_eV": -0.03, "rev-vdW-DF2_prefactor_over_the_top_at_300_°C_per_s": "1.4e+13", "log10_rate_constant_per_s": {"rev-vdW-DF2": [6.0, 7.3, 8.3], "r²SCAN+rVV10": [5.3, 6.7, 7.7], "optB88-vdW": [6.1, 7.4, 8.3], "RPBE": [6.1, 7.4, 8.3], "range": [0.8, 0.7, 0.6], "range_without_RPBE": [0.8, 0.7, 0.6]}}}, "in_rev-vdW-DF2": {"apart": {"cyclo[CCHCHCHCH]*": "C to 2 Ru (×2); C to 1 Ru (×3)", "cyclo[CCCHCHCH]*": "C to 2 Ru (×2); C to 1 Ru (×3)", "H*": "H to 3 Ru"}, "along_the_path": {"before": {"eV_against_the_top_on_the_structures_mesh": -0.58, "parting_C2–H3_Å": 1.12, "bonded": "C to 2 Ru (×2); C to 1 Ru (×3)"}, "top": {"eV_against_the_top_on_the_structures_mesh": 0.0, "parting_C2–H3_Å": 1.65, "bonded": "C to 2 Ru (×2); H to 1 Ru; C to 1 Ru (×3)"}, "after": {"eV_against_the_top_on_the_structures_mesh": -0.65, "parting_C2–H3_Å": 3.17, "bonded": "C to 2 Ru (×2); H to 3 Ru; C to 1 Ru (×3)"}}, "at_the_top": {"bonds_to_the_slab_Å": {"C1–Ru(s)": [2.06, 2.17], "C2–Ru(s)": [2.06, 2.17], "H3–Ru(s)": [1.68], "C4–Ru(s)": [2.19], "C6–Ru(s)": [2.29], "C8–Ru(s)": [2.19]}, "own_bonds_Å": {"C1–C2": 1.46, "C2–C4": 1.45, "C4–H5": 1.09, "C4–C6": 1.48, "C6–H7": 1.1, "C1–C8": 1.46, "C6–C8": 1.48, "C8–H9": 1.09}, "bader_charge_e": -0.78, "bader_charges_e": {"C1": -0.28, "C2": -0.24, "H3": -0.05, "C4": -0.12, "H5": 0.07, "C6": -0.14, "H7": 0.05, "C8": -0.12, "H9": 0.06}, "work_function_eV": {"clean": 5.2, "with_it": 4.71}, "d_band_centre_of_the_bonded_atoms_when_clean_eV": -1.38, "largest_move_of_a_slab_atom_Å": 0.15, "wavenumbers_cm-1": "863i 158 215 239 318 332 389 430 554 608 716 760 765 810 831 908 956 992 1054 1153 1182 1256 1266 1758 3013 3079 3081", "structure_Å": "C1 0.00 0.00 1.40; C2 0.01 -1.46 1.40; H3 -1.34 -2.32 1.80; C4 1.30 -1.93 1.88; H5 1.49 -2.89 2.36; C6 2.17 -0.74 2.06; H7 2.97 -0.75 2.81; C8 1.30 0.44 1.88; H9 1.51 1.40 2.36; Ru(s) 1.19 0.64 -0.30; Ru(s) -1.46 0.69 0.13; Ru(s) 1.20 -2.12 -0.30; Ru(s) -1.46 -2.15 0.14; Ru(s) 3.43 -0.74 0.13"}}, "run_times": ["a search for a fragment's poses with the learned potential PET-MAD (65 atoms): 371 s on 16 vCPUs (AMD EPYC).", "a search for a step's saddles with the learned potential PET-MAD (65 atoms): 733 s on 16 vCPUs (AMD EPYC).", "rev-vdW-DF2 search for a saddle and its ends in our DFT code, with the learned potential PET-MAD choosing the steps (65 atoms): 486 s on 16 vCPUs (Intel Xeon).", "rev-vdW-DF2 relaxation of a slab in our DFT code (56 atoms): 27 s on 16 vCPUs (AMD EPYC).", "rev-vdW-DF2 single point on a slab in our DFT code, with a search for lower electronic states, 3 runs (56 to 65 atoms): 19 to 218 s each on 16 vCPUs (AMD EPYC).", "r²SCAN+rVV10 single point on a slab in our DFT code, with a search for lower electronic states, 2 runs (56 to 65 atoms): 134 to 340 s each on 16 vCPUs (AMD EPYC, Intel Xeon).", "optB88-vdW single point on a slab in our DFT code, with a search for lower electronic states, 2 runs (56 to 65 atoms): 38 to 45 s each on 16 vCPUs (AMD EPYC).", "RPBE single point on a slab in our DFT code, with a search for lower electronic states, 2 runs (56 to 65 atoms): 57 to 65 s each on 16 vCPUs (Intel Xeon).", "searches for saddles and their ends with a learned potential, and not DFT (65 atoms): 14 s on one shared H100.", "rev-vdW-DF2 force constants of an adsorbate by finite differences in our DFT code, 2 runs (65 atoms): 297 to 1,063 s each on 16 vCPUs (Intel Xeon)."]}